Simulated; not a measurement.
{"formula": "Cs2Zr(PO4)2", "space_group": "P-3m1", "property": "effective masses", "method": {"name": "r²SCAN without spin–orbit coupling or phonons, as the bare bands' conductivity masses, averaged over each edge's carriers at 300 K", "program": "The DFT code and BoltzTraP2 26.3.1", "known_error": "We have no test on bands as narrow as its holes', whose masses depend strongly on the functional, and whose real carriers often hop as small polarons, while in our tests the electrons' masses of 12 semiconductors were 8% off HSE06's."}, "notes": ["A carrier's mass is the harmonic mean over directions.", "The distance to the next band is the least at one k-point, among the states within 0.1 eV of the edge.", "Values are capped at 50 mₑ. A heavier mass is only rough, and the interpolation's noise can make it far too light.", "The remaining notes are on the crystal's structure and ground state.", "The gap in r²SCAN is typically 20 to 30% too narrow, by our tests."], "structure": {"cell": {"a": 5.463, "c": 9.43}, "sites": [["Cs", "2d", "1/3", "2/3", 0.3386], ["Zr", "1a", 0, 0, 0], ["P", "2d", "1/3", "2/3", 0.817], ["O", "2d", "1/3", "2/3", 0.6567], ["O", "6i", 0.1799, 0.8201, 0.8735]], "relaxed_in": "r²SCAN", "starting_structure": "a calculated one, made by putting other elements into a structure from the Materials Project or the Crystallography Open Database and relaxing it with the learned potential PET-OMat"}, "values": {"electron_mass_mₑ": 1.4, "electron_masses_by_direction_mₑ": {"in the ab plane": 0.92, "along c": "over 50"}, "electron_density_of_states_mass_mₑ": 2.3, "effective_density_of_conduction_states_at_300_K_per_cm3": 8.8e+19, "conduction_bottom_at": "Γ", "distance_to_the_next_conduction_band_eV": 0.24, "hole_mass_mₑ": 7.7, "hole_masses_by_direction_mₑ": {"in the ab plane": 5.2, "along c": "over 50"}, "hole_density_of_states_mass_mₑ": 23, "effective_density_of_valence_states_at_300_K_per_cm3": 2.8e+21, "valence_top_at": "L", "distance_to_the_next_valence_band_eV": 0.0}, "ground_state": {"method": "r²SCAN", "program": "dft", "energy_above_hull_meV_per_atom": 0, "magnetic_order": "none"}, "notes_on_the_results": {"notes": ["Electrons, whose edge lies at Γ: 0.92 mₑ in the ab plane and 390 along c, with a harmonic mean of 1.37. Their density-of-states mass, with all bands and valleys, is 2.30 mₑ. At the edge's own wavevector, the next band lies 0.33 eV higher. Among the states within 0.1 eV of the edge, that vertical distance falls to about 0.24 eV.", "The valence band comes within 0.02 eV of its top at Γ too.", "Holes, whose edge lies at L: 5.16 mₑ in the ab plane and 810 along c, with a harmonic mean of 7.71. Their band comes within 0.02 eV of that edge at Γ, where the gap counts as direct. Their density-of-states mass, with all bands and valleys, is 23.0 mₑ. At the edge's own wavevector, the next band lies 0.18 eV lower. Among the states within 0.1 eV of the edge, that vertical distance falls to zero.", "The remaining notes are on the crystal's structure and ground state.", "The crystal's relaxation began in space group P-3 with 13 atoms in the primitive cell, and ended within 0.03 Å of the higher symmetry of space group P-3m1."]}, "run_times": {"this_property": ["r²SCAN single point with band energies, 2 runs (13 atoms, 48 k-points): 4 s (bands at 1 k-point) and 10 s (bands at 44 k-points) on 4 vCPUs (AMD EPYC).", "r²SCAN single point with band energies, 4 runs (13 atoms, 48 k-points): from 11 s to 46 s (both of those: bands at 320 k-points) on 16 vCPUs, summing to 97 s.", "BoltzTraP2, band interpolation and Boltzmann transport (13 atoms, 8 bands, 463 irreducible k-points): 7 s on 4 vCPUs (AMD EPYC).", "Together these used 27 vCPU-minutes."]}}